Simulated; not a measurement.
{"formula": "ZnCr2O4", "space_group": "Fd-3m", "property": "surface energy and band edges", "of": {"face": "(1 0 0)", "terminations": ["2 O, with 2 Cr at 0.10 Å beneath it as cut", "Zn, with 2 O at 0.95 Å beneath it as cut"]}, "method": {"name": "r²SCAN+U (U = 1 eV on Cr) on a slab", "program": "dft"}, "notes": ["The cut breaks 11.6 Cr–O (1.99 Å) and 5.8 Zn–O (1.96 Å) bonds per nm², for the two new faces together.", "The slab's two sides differ, so its energy and stress are their means, and any pair of numbers is in the order of the terminations.", "With a U, the d or f electrons at a face may have several states, and no other was sought.", "The slab is bare and stoichiometric. A learned potential (PET-OMat) chose its cut.", "The remaining notes are on the crystal's structure and ground state.", "In our tests on oxides, the gap in r²SCAN with a U missed measured ones by 0.5 eV on average, and was about as often too wide as too narrow.", "r²SCAN+U can choose the wrong magnetic order, or give one to a crystal that really has none."], "caution": "Some of these results are doubtful; see the notes after them.", "structure": {"origin_choice": 2, "cell": {"a": 8.33}, "sites": [["Zn", "8a", 0.125, 0.125, 0.125], ["Cr", "16d", 0.5, 0.5, 0.5], ["O", "32e", 0.2612, 0.2612, 0.2612]], "relaxed_in": "r²SCAN+U (U = 1 eV on Cr)", "starting_structure": "a measured one from the Crystallography Open Database", "slab": {"atoms": 84, "thickness_A": 25.1, "surface_cell": {"a": 5.88, "b": 5.88, "gamma": 90.0}}}, "values": {"mean_surface_energy_J_per_m2": null, "ionisation_energy_eV": null, "electron_affinity_eV": null}, "ground_state": {"method": "r²SCAN+U", "program": "dft", "energy_above_hull_meV_per_atom": 0, "magnetic_order": "antiferromagnetic"}, "notes_on_the_results": {"notes": ["As cut, the slab has an electric field inside, from a polar cut or from charge that passes between its sides, and it wasn't relaxed. Another termination of this face needn't have one. Such a field tilts a slab's levels, and makes its energy depend on its thickness. So its figures are unreliable, and none is given as a value.", "The remaining notes are on the crystal's structure and ground state.", "In its magnetic order, a distortion strains the crystal by up to 0.3%, which is averaged out in the structure that is given."], "on_the_method": {"known_error": "None applies, since it gives no value."}}, "run_times": {"this_property": ["The learned potential PET-OMat, first guess at the structure, which DFT may not use (28 atoms): 11 s on 4 vCPUs (AMD EPYC).", "The learned potential PET-OMat, screening and relaxations of candidate slabs, 5 runs: from 77 s (at most 96 atoms, 1 face) to 5.1 min (at most 200 atoms, 4 faces) on 16 vCPUs (AMD EPYC), summing to 14 min.", "r²SCAN+U single point, 19 runs (spin-polarised): from 18 s (28 atoms, 105 k-points) to 20 min (84 atoms, 100 k-points, cell with vacuum) on 16 vCPUs (AMD EPYC), summing to 91 min.", "r²SCAN+U single point, 4 runs (28 atoms, spin-polarised): from 24 s (48 k-points) to 43 s (40 k-points) on 4 vCPUs (AMD EPYC), summing to 2.2 min.", "r²SCAN+U single point, 5 runs (spin-polarised, cell with vacuum): from 15 min (140 atoms, 60 k-points) to 44 min (196 atoms, 30 k-points) on 32 vCPUs, summing to 1.8 h.", "r²SCAN+U relaxation in a fixed cell, 6 runs (spin-polarised, cell with vacuum): from 44 s (56 atoms, 6 k-points, 5 steps) to 20 min (196 atoms, 6 k-points, 7 steps) on 16 vCPUs (AMD EPYC), summing to 41 min.", "r²SCAN+U relaxation in a fixed cell (140 atoms, 28 k-points, spin-polarised, cell with vacuum, 6 steps): 15 min on 32 vCPUs (AMD EPYC).", "r²SCAN+U single point with band energies (140 atoms, 60 k-points, bands at 22 k-points, spin-polarised, cell with vacuum): 20 min on 32 vCPUs (AMD EPYC).", "r²SCAN+U single point with band energies (28 atoms, 32 k-points, bands at 1 k-point, spin-polarised): 19 s on 4 vCPUs (AMD EPYC).", "r²SCAN+U single point with band energies, 2 runs (spin-polarised, cell with vacuum): 3.1 min (84 atoms, 12 k-points, bands at 22 k-points) and 22 min (196 atoms, 9 k-points, bands at 14 k-points) on 16 vCPUs (AMD EPYC).", "HSE06 single point, 3 runs (spin-polarised): from 37 s (28 atoms, 32 k-points) to 21 min (140 atoms, 4 k-points, cell with vacuum) on 16 vCPUs (AMD EPYC), summing to 26 min.", "HSE06 single point (84 atoms, 8 k-points, spin-polarised, cell with vacuum): 9.8 min on 32 vCPUs (AMD EPYC).", "Together these used 136 vCPU-hours.", "These runs were for 8 cuts of its faces together."]}}